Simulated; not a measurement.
{"material": "amorphous SiO₂/largely crystalline HfO₂ with an oxide layer of 75% Nd and 25% Sm", "family": "dipole layers between amorphous silica and largely crystalline hafnia", "design": {"dopant": "Sm", "codopant": "Nd", "share": 75}, "added_cations_1e14_per_cm2": {"Nd": 5.44, "Sm": 1.81}, "method": "Learned potentials made this structure. NEP89 quenched the two films, and PET-MAD relaxed them, and then, with every mass set to 25 u, melted the middle of the stack at 5000 K, held it at 3200 K for 4.5 ps, cooled it to 1400 K in 9 ps and then to 100 K, and relaxed it. r²SCAN in our DFT code at 500 eV (PAW, Γ point, dipole correction) then relaxed it for up to 12 steps, towards 0.12 eV/Å. Atoms tagged 0 stayed where the potentials put them, and those tagged 2 moved as one body. The undoped stacks' and crystalline oxides' values were calculated beforehand in our DFT code, with the same PAW files. A threshold shift is the vacuum step of a blank, which is the same stack with a layer of HfO₂, less this stack's. The learned potential is poor for open 4f shells, so it melted La in place of Nd, and only the DFT relaxation tells the two apart. There Nd is trivalent, with its 4f electrons held in the core, so their levels are left out of the gap. The learned potential is poor for open 4f shells, so it melted Y in place of Sm, and only the DFT relaxation tells the two apart. There Sm is trivalent, with its 4f electrons held in the core, so their levels are left out of the gap.", "check_against_measurements": "This method missed its check: for six elements, differences between mean shifts were 0.32 V off, where 0.25 was allowed and predicting no change gives 0.44. That supports a large change's direction, and not its size. The other quantities are unchecked. No measured shift was compared for Nd. No measured shift was compared for Sm.", "limits": "There is no silicon channel, gate metal or fixed charge, and the layer was put at the interface by hand. The potentials have no explicit long-range electrostatics. PET-MAD's energies favour large dipoles more than r²SCAN's do, so it probably exaggerates differences between layers. The slab's free faces can set its gap. The melt's height is fixed by an assumed volume for each oxide, which the added thickness mostly repeats.", "note": "This is one small glass. Its step scatters from glass to glass by 0.6 to 1.2 V, depending on the layer, so only the mean of many is a prediction. A state's shares are as our DFT code divides it among the atoms, and another division would give other shares.", "caution": "Some of these results are doubtful; see the notes after them.", "zero_of_the_shifts": "The blank only adds HfO₂ to HfO₂, which should shift nothing, yet its vacuum step lies 0.26 ± 0.05 V from that of the stack with no layer, for an unknown cause. So the zero of these shifts is unsure by about that much, and those from the blank were mostly more negative than the measured ones.", "threshold_shift_of_all_cells_V": {"mean": -0.48, "standard_error": 0.07, "cells": 128, "mean_from_the_stack_with_no_layer": -0.215}, "r2SCAN": {"vacuum_step_hafnia_less_silica_eV": -0.534, "slab_gap_eV": 4.271, "highest_filled_state_shares": {"Si": 0.0, "O": 0.96, "Hf": 0.04, "Sm": 0.0, "Nd": 0.0}, "lowest_empty_state_shares": {"Si": 0.04, "O": 0.59, "Hf": 0.18, "Sm": 0.03, "Nd": 0.17}, "threshold_shift_V": -1.487, "largest_force_left_eV_per_angstrom": 0.1, "dopants": {"Nd": {"effective_coordination_number": 5.51, "oxygen_bond_angstrom": 2.416, "share_of_its_oxygens_on_Si": 0.25, "share_of_its_oxygens_on_Hf": 0.79}, "Sm": {"effective_coordination_number": 5.4, "oxygen_bond_angstrom": 2.299, "share_of_its_oxygens_on_Si": 0.45, "share_of_its_oxygens_on_Hf": 0.64}}, "Si_O_Si_bridges": 44, "oxygens_on_one_Si": 8, "O_O_bonds": 0}, "structure_from_the_learned_potentials": {"cell_angstrom": [10.5, 10.5, 29.0], "elements": "Si O O Si O O Si O O O O O O O O O O O Si Si O Si O O O O Si Si O O Si O O Si Si O Si O Si Si O O O O Si Si O O O O O O O Si Si O O O Si Si Si O O Si O O O Si O O O Si O Hf Hf O Hf O O O Hf O O Hf O O O O O O Hf Hf Hf O O O O Hf O Hf Hf O O Hf Hf O O Hf O Hf Hf O Hf O Hf O Hf O O O O O Hf O O Hf O O O Hf O O O O O O O O O O O Hf O Hf O O O O O O Sm Nd Nd O O Nd Nd Nd O O Nd O Sm O", "tags": "11011001011100100110111101100100010001010000011110010010001101101000101011122212211221222112121122221112122112222112111122112212112121122122111211111111111111111111", "positions_angstrom": [[2.655, 9.499, 10.921], [3.602, 6.73, 9.62], [6.627, 9.704, 5.277], [8.932, 1.994, 11.738], [7.982, 3.353, 12.135], [6.718, 4.893, 7.471], [4.509, 2.993, 8.184], [5.875, 2.961, 9.085], [7.6, 8.615, 7.569], [6.43, 1.273, 14.605], [7.7, 6.082, 12.172], [6.68, 9.912, 9.852], [5.556, 5.339, 5.134], [1.045, 4.351, 5.794], [3.809, 9.832, 9.779], [8.348, 3.036, 8.134], [1.243, 9.675, 5.408], [7.693, 4.761, 9.944], [1.047, 4.549, 11.682], [0.204, 8.68, 6.184], [3.123, 8.162, 11.76], [6.688, 10.235, 11.46], [9.978, 1.911, 12.942], [1.252, 9.032, 10.201], [4.457, 6.346, 7.253], [6.793, 8.775, 12.18], [3.249, 6.619, 11.202], [7.862, 9.688, 6.354], [9.864, 2.401, 6.097], [1.391, 3.155, 10.768], [4.021, 10.445, 8.293], [7.293, 3.114, 5.686], [2.915, 6.08, 5.16], [0.56, 2.373, 9.553], [3.371, 5.82, 8.316], [4.822, 3.277, 6.604], [7.117, 3.914, 8.714], [9.221, 9.923, 9.421], [1.555, 5.878, 6.05], [8.344, 4.805, 11.407], [3.652, 4.265, 8.733], [3.831, 10.454, 5.173], [1.917, 5.953, 7.631], [3.85, 1.557, 8.383], [6.113, 4.17, 6.132], [5.112, 0.979, 13.673], [9.96, 4.88, 11.491], [1.544, 4.102, 13.156], [5.44, 0.507, 12.154], [1.891, 1.73, 6.026], [5.171, 9.845, 7.312], [4.128, 2.313, 13.768], [8.015, 0.734, 6.842], [0.844, 2.901, 6.53], [7.984, 7.681, 11.885], [9.223, 9.119, 5.676], [2.683, 10.059, 7.458], [0.941, 3.118, 8.144], [0.316, 9.803, 9.143], [7.894, 9.005, 9.181], [2.395, 0.167, 5.971], [4.282, 5.824, 12.109], [9.119, 8.094, 12.962], [8.362, 2.306, 6.663], [0.892, 0.832, 9.202], [4.749, 7.971, 5.254], [0.517, 7.113, 5.792], [4.431, 6.442, 5.639], [8.158, 7.762, 10.237], [0.293, 8.938, 7.791], [9.584, 2.294, 10.28], [5.069, 9.499, 5.713], [9.14, 7.554, 16.449], [6.454, 5.394, 19.759], [1.076, 1.987, 19.798], [3.7, 9.082, 22.047], [4.818, 7.334, 22.336], [6.183, 0.331, 23.808], [2.613, 5.478, 18.056], [3.699, 5.588, 22.048], [4.816, 0.333, 22.333], [10.47, 5.308, 18.067], [2.675, 10.428, 16.736], [7.481, 9.077, 23.437], [3.7, 2.085, 22.046], [10.194, 7.46, 20.084], [8.951, 5.58, 22.048], [6.227, 2.077, 21.85], [8.626, 0.327, 23.859], [5.291, 5.378, 18.059], [9.072, 8.098, 18.398], [2.233, 9.081, 23.441], [1.1, 5.422, 19.705], [3.376, 3.835, 23.86], [7.91, 2.01, 17.297], [9.037, 0.238, 15.498], [8.625, 3.826, 23.857], [4.815, 3.836, 22.334], [8.63, 7.329, 23.865], [7.478, 2.076, 23.434], [3.951, 0.212, 18.691], [10.03, 0.598, 20.238], [6.505, 4.854, 14.954], [2.23, 2.083, 23.436], [9.212, 8.806, 14.849], [0.934, 3.834, 23.81], [8.952, 9.077, 22.047], [1.399, 8.921, 19.807], [9.457, 4.068, 16.085], [10.07, 7.329, 22.339], [10.066, 3.828, 22.334], [0.981, 9.072, 21.856], [7.481, 5.578, 23.437], [0.222, 2.223, 17.962], [7.161, 0.188, 16.478], [3.382, 7.336, 23.867], [3.564, 1.581, 15.964], [7.671, 3.793, 19.333], [3.698, 3.631, 16.297], [5.266, 0.688, 17.14], [6.229, 9.075, 21.852], [6.188, 7.329, 23.81], [3.826, 3.875, 18.477], [5.002, 3.911, 20.143], [6.184, 3.832, 23.808], [2.23, 5.584, 23.44], [3.165, 2.002, 18.134], [0.977, 2.077, 21.852], [0.321, 9.199, 18.142], [9.264, 3.626, 18.081], [6.228, 5.579, 21.852], [5.261, 0.452, 20.115], [0.978, 5.577, 21.854], [2.264, 3.743, 19.832], [10.236, 3.728, 20.163], [3.376, 0.335, 23.858], [8.95, 2.076, 22.044], [4.582, 7.667, 16.761], [0.939, 7.328, 23.815], [0.935, 0.333, 23.809], [1.677, 1.931, 15.268], [3.908, 7.036, 18.581], [5.124, 7.042, 20.134], [10.066, 0.328, 22.334], [2.643, 6.192, 15.002], [4.157, 10.493, 14.537], [7.862, 9.727, 18.194], [2.235, 0.335, 19.934], [7.961, 0.71, 11.748], [7.646, 6.66, 18.64], [0.516, 0.402, 16.572], [8.003, 3.094, 14.762], [6.68, 6.713, 16.379], [7.157, 8.928, 15.433], [2.253, 7.077, 19.96], [4.328, 4.773, 14.078], [2.947, 8.523, 15.191], [7.469, 1.305, 19.834], [3.214, 8.891, 18.742], [0.675, 9.164, 15.103], [1.337, 4.694, 15.992], [2.391, 0.202, 11.932], [1.69, 1.858, 13.048], [1.794, 5.867, 11.181]]}, "structure_after_r2SCAN": {"cell_angstrom": [10.5, 10.5, 29.0], "elements": "Si O O Si O O Si O O O O O O O O O O O Si Si O Si O O O O Si Si O O Si O O Si Si O Si O Si Si O O O O Si Si O O O O O O O Si Si O O O Si Si Si O O Si O O O Si O O O Si O Hf Hf O Hf O O O Hf O O Hf O O O O O O Hf Hf Hf O O O O Hf O Hf Hf O O Hf Hf O O Hf O Hf Hf O Hf O Hf O Hf O O O O O Hf O O Hf O O O Hf O O O O O O O O O O O Hf O Hf O O O O O O Sm Nd Nd O O Nd Nd Nd O O Nd O Sm O", "tags": "11011001011100100110111101100100010001010000011110010010001101101000101011122212211221222112121122221112122112222112111122112212112121122122111211111111111111111111", "positions_angstrom": [[2.7, 9.397, 10.872], [3.586, 6.715, 9.623], [6.627, 9.704, 5.277], [8.865, 1.969, 11.676], [7.9, 3.309, 12.073], [6.718, 4.893, 7.471], [4.509, 2.993, 8.184], [5.877, 2.958, 9.076], [7.6, 8.615, 7.569], [6.45, 1.103, 14.375], [7.62, 6.057, 12.138], [6.691, 9.892, 9.752], [5.556, 5.339, 5.134], [1.045, 4.351, 5.794], [3.845, 9.75, 9.736], [8.348, 3.036, 8.134], [1.243, 9.675, 5.408], [7.7, 4.763, 9.926], [0.996, 4.548, 11.69], [0.204, 8.68, 6.184], [3.151, 8.088, 11.769], [6.684, 10.191, 11.35], [9.865, 1.903, 12.915], [1.294, 8.95, 10.152], [4.457, 6.346, 7.253], [6.783, 8.733, 12.075], [3.254, 6.539, 11.206], [7.862, 9.688, 6.354], [9.864, 2.401, 6.097], [1.347, 3.165, 10.75], [4.021, 10.445, 8.293], [7.293, 3.114, 5.686], [2.915, 6.08, 5.16], [0.539, 2.36, 9.54], [3.371, 5.82, 8.316], [4.822, 3.277, 6.604], [7.117, 3.914, 8.714], [9.24, 9.841, 9.47], [1.555, 5.878, 6.05], [8.292, 4.778, 11.411], [3.652, 4.265, 8.733], [3.831, 10.454, 5.173], [1.917, 5.953, 7.631], [3.85, 1.557, 8.383], [6.113, 4.17, 6.132], [5.107, 0.887, 13.463], [9.906, 4.866, 11.511], [1.461, 4.08, 13.159], [5.402, 0.474, 11.925], [1.891, 1.73, 6.026], [5.171, 9.845, 7.312], [4.156, 2.233, 13.597], [8.015, 0.734, 6.842], [0.844, 2.901, 6.53], [7.947, 7.621, 11.751], [9.223, 9.119, 5.676], [2.683, 10.059, 7.458], [0.941, 3.118, 8.144], [0.329, 9.765, 9.164], [7.902, 8.963, 9.151], [2.395, 0.167, 5.971], [4.288, 5.704, 12.054], [9.192, 8.029, 12.672], [8.362, 2.306, 6.663], [0.877, 0.81, 9.221], [4.749, 7.971, 5.254], [0.517, 7.113, 5.792], [4.431, 6.442, 5.639], [8.084, 7.656, 10.112], [0.293, 8.938, 7.791], [9.556, 2.279, 10.242], [5.069, 9.499, 5.713], [9.209, 7.332, 16.163], [6.554, 5.147, 19.445], [1.209, 1.79, 19.492], [3.813, 8.843, 21.72], [4.931, 7.094, 22.009], [6.296, 0.091, 23.481], [2.702, 5.264, 17.772], [3.812, 5.348, 21.721], [4.928, 0.093, 22.006], [10.58, 5.144, 17.764], [2.742, 10.202, 16.472], [7.594, 8.837, 23.11], [3.813, 1.845, 21.719], [10.324, 7.188, 19.787], [9.064, 5.34, 21.721], [6.34, 1.837, 21.523], [8.738, 0.087, 23.532], [5.402, 5.151, 17.738], [9.183, 7.838, 18.111], [2.346, 8.841, 23.114], [1.214, 5.232, 19.404], [3.489, 3.595, 23.533], [8.031, 1.779, 17.0], [9.078, 0.022, 15.173], [8.738, 3.586, 23.531], [4.928, 3.596, 22.007], [8.743, 7.089, 23.538], [7.591, 1.836, 23.107], [4.062, -0.029, 18.417], [10.11, 0.406, 19.881], [6.566, 4.688, 14.769], [2.343, 1.843, 23.109], [9.308, 8.608, 14.583], [1.047, 3.594, 23.483], [9.065, 8.837, 21.72], [1.538, 8.662, 19.506], [9.527, 3.905, 15.832], [10.182, 7.089, 22.012], [10.178, 3.588, 22.008], [1.094, 8.832, 21.53], [7.593, 5.338, 23.11], [0.356, 2.127, 17.683], [7.227, -0.06, 16.197], [3.495, 7.096, 23.54], [3.616, 1.386, 15.759], [7.754, 3.505, 19.068], [3.735, 3.446, 16.059], [5.345, 0.464, 16.859], [6.342, 8.835, 21.526], [6.301, 7.089, 23.483], [3.916, 3.664, 18.197], [5.114, 3.673, 19.832], [6.297, 3.592, 23.481], [2.343, 5.344, 23.113], [3.269, 1.777, 17.883], [1.09, 1.837, 21.525], [0.442, 8.874, 17.852], [9.364, 3.473, 17.819], [6.341, 5.339, 21.525], [5.406, 0.211, 19.794], [1.091, 5.337, 21.527], [2.377, 3.535, 19.555], [10.344, 3.537, 19.855], [3.489, 0.095, 23.531], [9.062, 1.836, 21.717], [4.716, 7.484, 16.446], [1.052, 7.088, 23.488], [1.047, 0.093, 23.482], [1.708, 1.823, 15.159], [4.031, 6.804, 18.248], [5.251, 6.807, 19.798], [10.179, 0.088, 22.008], [2.728, 6.045, 14.836], [4.156, 10.359, 14.272], [7.982, 9.49, 17.9], [2.319, 0.096, 19.606], [7.945, 0.661, 11.662], [7.791, 6.358, 18.321], [0.515, 0.196, 16.408], [8.015, 2.894, 14.63], [6.808, 6.527, 16.132], [7.234, 8.696, 15.16], [2.409, 6.846, 19.688], [4.394, 4.618, 14.017], [3.021, 8.356, 14.928], [7.593, 1.11, 19.527], [3.333, 8.652, 18.429], [0.765, 8.953, 14.817], [1.398, 4.471, 15.769], [2.432, 0.121, 11.829], [1.646, 1.778, 12.944], [1.766, 5.846, 11.18]]}, "notes_on_the_results": {"known_limit": "Where our DFT code holds a lanthanide's 4f shell in the core, it uses pslibrary's PAW files with an added f projector. That projector was set by agreement with VASP, so a repeat in VASP isn't wholly independent. "}, "run_times": ["melt and quench of 2 cells with the learned potential PET-MAD, 64 runs (164 atoms): 2,916 to 4,838 s each on 4 vCPUs (AMD EPYC, Intel Xeon).", "r²SCAN relaxation in our DFT code, 128 runs (164 atoms): 154 to 1,115 s each on 16 vCPUs (AMD EPYC, Intel Xeon).", "HSE06 single point in our DFT code, 4 runs (164 atoms): 474 to 1,267 s each on 16 vCPUs (AMD EPYC, Intel Xeon)."]}